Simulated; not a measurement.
{"formula": "La8C3N", "space_group": "P6_3mc", "property": "Bader charges", "method": {"name": "r²SCAN, with Bader's analysis of the density", "program": "our DFT code", "known_error": "In our tests on over 100 crystals, our DFT code's and VASP's mean charges of an element differed by 0.01 e in the median, and by about 0.3 e at most, in perchlorates, where our DFT code's match a calculation with all the electrons."}, "notes": ["Sites are numbered by element in the order of the structure's list, and are given only where an element's atoms differ by 0.05 e or more.", "A Bader charge is not an oxidation state: in a salt it's usually smaller, and in an alloy it also counts how the atoms share the space.", "Our own script averages the atoms' charges, and gives any maximum of the density on a bond between two like atoms of a non-metal or metalloid to those atoms.", "Electrons between the atoms, as in an electride, count as an atom's unless the density has a maximum there."], "caution": "The crystal's structure or ground state is in some doubt; see the notes after the results.", "structure": {"cell": {"a": 7.602, "c": 12.608}, "sites": [["La", "2a", 0, 0, 0], ["La", "2b", "1/3", "2/3", 0.2241], ["La", "6c", 0.1689, 0.8311, 0.7307], ["La", "6c", 0.4879, 0.5121, 0.991], ["C", "6c", 0.1657, 0.8343, 0.1084], ["N", "2b", "1/3", "2/3", 0.8695]], "relaxed_in": "r²SCAN", "starting_structure": "a calculated one from the Alexandria database"}, "values": {"mean_charges_e": {"La": 0.97, "C": -1.97, "N": -1.82}, "charges_of_unlike_sites_e": {"La1": 1.12, "La2": 0.88, "La3": 0.78, "La4": 1.13}, "mean_basin_volumes_Å3": {"La": 30.3, "C": 18.6, "N": 17.4}}, "ground_state": {"method": "r²SCAN", "program": "our DFT code", "energy_above_hull_meV_per_atom": 72, "magnetic_order": "antiferromagnetic"}, "notes_on_the_results": {"notes": ["The remaining notes are on the crystal's structure and ground state.", "Only some starts reach its moments, and DFT often gives such a metal moments that the real one lacks, so this one's may not be real."]}, "run_times": {"this_property": ["Our DFT code, r²SCAN single point with Bader charges, 2 runs (24 atoms, 196 k-points, spin-polarised): 3.9 to 17 min each on 16 vCPUs (Intel Xeon)."]}}